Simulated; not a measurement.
{"formula": "NbCoRu", "space_group": "P6_3/mmc", "property": "relaxed structure and formation energy", "method": {"name": "r²SCAN", "program": "dft", "known_error": "On magnetic metals in our tests, it missed measured formation enthalpies by 0.08 eV per atom and volumes by 2% on average. Its competing phases and elements may have used one too. Put on one zero, their energies agreed within 0.13 meV per atom in nine of ten, but about one magnetic run in fifty ended in another state."}, "notes": ["A learned potential took the relaxation's first steps, and DFT finished it. No distortion of lower symmetry was looked for, except any that an order of spins or orbitals brings, so the crystal may be unstable against one.", "The hull is built from a list of measured and predicted phases of these elements, in the same method. Most of those were relaxed by a learned potential and then loosely by DFT, which in a few left the potential's cell as it was.", "In our tests the cohesive energies of 22 transition metals missed by 0.4 eV per atom on average, and a compound carries its elements' errors in proportion.", "The states at the Fermi level are averaged over about 0.1 eV.", "The formation energy is relative to bcc Nb, ferromagnetic fcc Co (lower in r²SCAN than its usual form) and hcp Ru.", "Our list of phases has no other structure of this formula, so none was compared.", "r²SCAN puts the magnetic metals Cr, Fe and Co too low in energy beside many of their compounds, so one that has been made can seem unstable, most of all where that element is among its competing phases. In our tests, the formation energies of CoSb, Co₂P, Zr₂Co, HfCo₂, FeGe, FeSi and Cr₃Si lay about 0.1 to 0.2 eV per atom above measured ones, but those of Pt's alloys with Cr or Fe (CrPt₃, FePt, FePt₃ and Fe₃Pt) lay about as far below.", "r²SCAN can give a metal moments that are too large, or that the real one lacks, and can choose the wrong order."], "values": {"formation_energy_eV_per_atom": -0.17, "energy_above_hull_meV_per_atom": 36, "cohesive_energy_eV_per_atom": 5.99, "band_gap_eV": 0.0, "states_at_fermi_level_per_eV_per_atom": 0.58, "unenhanced_sommerfeld_coefficient_mJ_per_K2_per_mol_of_atoms": 1.38, "density_g_per_cm3": 10.24, "volume_Å3_per_atom": 13.67, "magnetic_order": "antiferromagnetic", "kind_of_order_is_decided_in_this_method": true, "net_moment_μB_per_formula_unit": 0.0, "dimensions_of_bonding": 3, "is_polar": false, "nearest_neighbours_Å": {"Nb–Co": 2.44, "Ru–Ru": 2.65}, "neighbours": {"Nb": "5 Co (3 at 2.44 and 2 at 2.65 Å) and 6 Ru at 2.78 Å", "Co": "5 Nb (3 at 2.44 and 2 at 2.65 Å) and 6 Ru at 2.78 Å", "Ru": "2 Ru at 2.65 Å, 6 Nb at 2.78 Å and 6 Co at 2.78 Å"}, "shortest_distances_of_other_pairs_Å": {"Nb–Nb": 3.6, "Co–Co": 3.6}, "lowest_mixture_of_other_formulas": [{"formula": "NbRu", "space_group": "Immm", "share_of_atoms": 0.667, "formation_energy_eV_per_atom": -0.309, "structure_is_by_analogy": true}, {"formula": "Co", "share_of_atoms": 0.333}], "energy_above_that_mixture_meV_per_atom": 36}, "structure": {"cell": {"a": 4.227, "c": 5.301}, "sites": [["Nb", "2c", "1/3", "2/3", 0.25], ["Co", "2d", "1/3", "2/3", 0.75], ["Ru", "2a", 0, 0, 0]], "relaxed_in": "r²SCAN", "before_relaxation": {"source": "a calculated one from the Open Quantum Materials Database", "space_group": "P6_3/mmc", "cell": {"a": 4.252, "c": 5.331}, "sites": [["Nb", "2c", "1/3", "2/3", 0.25], ["Co", "2d", "1/3", "2/3", 0.75], ["Ru", "2a", 0, 0, 0]]}}, "notes_on_the_results": {"notes": ["The relaxed crystal is itself among the listed phases, one from OQMD."]}, "run_times": {"relaxation_and_ground_state": ["The learned potential PET-OMat, first guess at the structure, which DFT may not use (6 atoms): 13 s on 4 vCPUs (AMD EPYC).", "r²SCAN single point, 8 runs: from 7 s (6 atoms, 648 k-points, light settings) to 17 s (6 atoms, 1,440 k-points, spin-polarised) on 4 vCPUs, summing to 1.8 min.", "r²SCAN single point (6 atoms, 1,440 k-points, spin-polarised): 10 s on 16 vCPUs (AMD EPYC).", "r²SCAN relaxation, 2 runs (6 atoms, spin-polarised, 5 steps): 20 s (567 k-points) and 91 s (1,440 k-points) on 4 vCPUs (Intel Xeon).", "r²SCAN single point, 2 runs (12 atoms, 400 k-points, spin-polarised, light settings): 1.8 to 3.3 min each on 4 vCPUs.", "r²SCAN single point (12 atoms, 432 k-points, spin-polarised, light settings): 61 s on 16 vCPUs (Intel Xeon 6975P-C).", "r²SCAN single point with band energies (6 atoms, 1,440 k-points, bands at 228 k-points, spin-polarised): 33 s on 4 vCPUs (Intel Xeon 6975P-C).", "Together these used 57 vCPU-minutes."]}}